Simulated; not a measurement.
{"formula": "FeIr2Pt", "space_group": "I-4m2", "property": "magnetic moments under pressure", "method": {"name": "r²SCAN, from cells of slightly less and more volume with the shape and atoms relaxed, at 0 K", "program": "dft", "known_error": "In our tests of r²SCAN on three strongly magnetic metals, the net moment's fall with pressure was within 12% of the measured one in two of them, but three times too small in YFe₂, and in 29 crystals whose d ln m/d ln V was 1 or more, another meta-GGA found no magnetic order in half, and typically differed by a factor of two in the rest."}, "notes": ["The values leave out spin–orbit coupling.", "The remaining notes are on the crystal's structure and ground state.", "r²SCAN puts the magnetic metals Cr, Fe and Co too low in energy beside many of their compounds, so one that has been made can seem unstable, most of all where that element is among its competing phases.", "r²SCAN can give a metal moments that are too large, or that the real one lacks, and can choose the wrong order."], "structure": {"cell": {"a": 3.837, "c": 7.642}, "sites": [["Fe", "2a", 0, 0, 0], ["Ir", "2b", 0, 0, 0.5], ["Ir", "2c", 0, 0.5, 0.25], ["Pt", "2d", 0, 0.5, 0.75]], "relaxed_in": "r²SCAN", "starting_structure": "a calculated one from the Alexandria database"}, "values": {"log_moment_slope_with_log_volume": 0.59, "hydrostatic_bulk_modulus_GPa": 288}, "ground_state": {"method": "r²SCAN", "program": "dft", "energy_above_hull_meV_per_atom": 73, "magnetic_order": "ferromagnetic"}, "notes_on_the_results": {"notes": ["With 2% less and more volume (steps of 0.02 in ln V), and the shape and atoms relaxed, in the same magnetic order, the pressure changes by +6.05 and −5.49 GPa, which is a bulk modulus of 288 GPa. Each 1% of volume changes a by 0.33% and c by 0.33%.", "The integral of the spin density's size, which is 1.02 μB per atom, changes by −1.21% when squeezed and by +1.14% when stretched, so d ln m/d ln V is 0.59. The net moment changes by −0.043 and +0.041 μB per formula unit."]}, "run_times": {"this_property": ["r²SCAN relaxation in a fixed cell, 5 runs (4 atoms, 3,456 k-points, spin-polarised, 1 step): 13 to 28 s each on 16 vCPUs (Intel Xeon), summing to 91 s."]}}